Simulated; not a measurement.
{"step": "SiH3N(CH3)2* → N(CH3)2* + SiH3*", "covered_by": "N(CH3)2*, 6 in the cell, or 3.8 a nm²", "face": "IrSi(011)", "about": "Part of a network of reactions for the thermal atomic layer deposition of IrSi on itself. The slab was cut from the crystal at rev-vdW-DF2's lattice (a = 5.556, b = 3.295, c = 6.265 Å), and is 7.4 Å thick, with its lowest 50% of atoms held and Si outermost. In rev-vdW-DF2 it had the lowest surface energy, by only 1 to 3%, of 38 endings of 9 low-index faces that aren't polar, each in its smallest cell, at chemical potentials midway between those of the film's equilibria with its two neighbouring solids. In rev-vdW-DF2's tests of this slab with Cl, CO and an adatom, a finer k-mesh than the energies' moved an energy of adsorption by up to 0.03 eV (1.6%), and more held layers by 0.07 eV (4.1%), where the percentages are of those energies' mean size.", "method": "Plane-wave PAW DFT in our DFT code. rev-vdW-DF2 made the structures and vibrations, from starts that learned potentials proposed, and r²SCAN+rVV10, optB88-vdW and RPBE are single points on those structures. optB88-vdW is close kin to rev-vdW-DF2, so their agreement shows little. RPBE has no dispersion, so it binds large fragments too weakly, to the slab and to each other. A star marks what is adsorbed. Energies are electronic, with no zero-point energy unless they say so. PET-MAD ran with D3 dispersion. The slab is Ir48Si48, with its lowest 48 atoms held, in a cell of 1.57 nm² by 25 Å, with a dipole correction. Its k-mesh is 2×2 shifted for structures and 2×2 shifted for energies, which are extrapolated from a Gaussian smearing of 0.2 eV. Each energy had a search for lower electronic states. rev-vdW-DF2's also tested for a magnet, and the other methods have spin only where it found one. In a bond or a structure the slab's atoms are marked (s) and the layer's (l), and z is from the slab's highest atom under the layer alone. Atoms count as bonded within 1.22 times the sum of their covalent radii plus 0.1 Å, and hollows of different stacking aren't told apart. Wavenumbers are with the slab held still, so by the reduced mass the stretch of a bond to one of its atoms is too low, by up to about half where that atom is much the lighter. The layer is held still too, so the stretch of a heavy atom's bond to one of its light atoms can be several times too low. The layer's copies are spectators, and whatever the equation names is added to them. Every structure has that same count, which stay whole on the slab but are arranged anew, and its energy is taken against the layer alone, as its own search arranged it, which needn't be the lowest way. What is added can squeeze the spectators into the rest of a small cell, which can cost more than on a wide face at this coverage. Only a metal atom that is added, bare or in a complex, may bond to spectators, and not if one of its ligands is their like. Any other bond to one counts as another species, and so as another step. Whether such a layer would form, or last at a process's temperature, isn't tested here. Each reactant and product is at its lowest found, in a cell of its own with the whole layer. But SiH3N(CH3)2* was sought by landing the free molecule, so a lower form may lie behind a barrier. A path may pass through such a form, and the values still count from the given one.", "the_layer_alone_in_rev-vdW-DF2": {"copies_by_their_bonds": {"N to 1 Si": 6}}, "search": "The learned potential PET-MAD began 36 scans and 80 guesses with the bonds half made, and refined the lowest. DFT tried 2 of its lowest paths, and a lower one may exist. Moves between sites, of the spectators too, are taken to be faster than the step.", "known_errors": ["Against 15 barriers of small molecules on Ru, Rh, Ir and NiAl, derived from measurements (three are those of functionals that match molecular beams, one of them RPBE), the mean absolute error was 0.41 eV (46% of the mean size) in rev-vdW-DF2, 0.50 (55%) in r²SCAN+rVV10, 0.35 (39%) in optB88-vdW and 0.16 (18%) in RPBE. On average rev-vdW-DF2 put the 7 from the gas 0.56 eV (77%) too low, the 5 splittings on the surface 0.29 eV (31%) too low and the 3 recombinations 0.28 eV (22%) too high. In rev-vdW-DF2, 29 differences between them of over 0.2 eV (0.87 on average) were 58% off, and 86% had the right sign. So rev-vdW-DF2 missed our pass mark (0.2 eV and 25%, with differences under 50% off and 85% right in sign). RPBE met it. Trends between faces are barely tested. No measured case had a halogen, a precursor or a large ligand, or was on Mo or a silicide.", "That check is of clean faces. Among spectators only two values were checked, water's binding among O on Ru and CO's barrier to burning among O on Rh (with 0.44 of a layer, against the measured 0.5), and the mean absolute error was 0.18 eV (20% of the mean size) in rev-vdW-DF2, 0.33 (37%) in r²SCAN+rVV10, 0.18 (21%) in optB88-vdW and 0.27 (30%) in RPBE. These are too few for a pass.", "A lower arrangement may exist. A fragment that is no step's reactant has seldom had such a start.", "Of 161 random states and tops on covered faces, a search twice as long from another seed found one lower by over 0.1 eV for 29 (18%), by 1.12 eV at most, and only a higher one for 25. It found one for 1 of the 2 that had none.", "In 14 random cases with no spin in the narrower cells, VASP's r²SCAN+rVV10 gave the saddles' heights over their two ends within 0.008 eV of this program's on average (1.0% of their mean size), and 0.04 eV at worst."], "outcome": "On the lowest proposed path DFT couldn't converge this step's saddle, so the barrier is only an estimate, which may be too high or too low. The top is no stationary point: DFT relaxed it with its reacting coordinates held where PET-MAD's path was highest, and with springs on any other bond within the adsorbate that was about to part. ", "in_rev-vdW-DF2": {"apart": {"SiH3N(CH3)2*": "N to 1 Si"}, "at_the_top": {"bonds_to_the_slab_Å": {"N5–Si(s)": [1.81], "Si10–Si(s)": [2.42, 2.79], "Si10–Ir(s)": [2.45], "H13–Si(s)": [1.61]}, "own_bonds_Å": {"C1–N5": 1.46, "N5–C6": 1.46, "Si10–H11": 1.5, "Si10–H12": 1.49, "Si10–H13": 1.72}, "bader_charge_e": -0.62, "bader_charges_e": {"C1": 0.34, "N5": -1.43, "C6": 0.32, "Si10": 2.06}, "work_function_eV": {"the_layer_alone": 3.96, "with_it": 3.86}, "wavenumbers_cm-1": "63i 109 143 149 185 211 238 267 283 314 355 421 501 546 707 821 888 943 1053 1079 1126 1172 1236 1243 1391 1413 1422 1428 1434 1445 1597 2109 2138 2890 2898 2951 2994 2998 3091", "to_the_nearest_spectators_Å": ["H2–H(l) 1.98", "H4–H(l) 2.03", "H11–H(l) 2.10"]}}, "notes": ["The clean face's top is no saddle.", "In RPBE the reactant lies above the free molecule at this structure, so barriers and rates from that state mean little there."], "doubts": ["The barrier to getting through the layer from the gas has no estimate here, and may be what limits this step.", "Some of these results are doubtful; see the notes after them."], "notes_on_the_results": {"doubts": ["On PET-MAD 12 of 56 starts of SiH3N(CH3)2* broke up, so it may split where it reaches the slab, as most of those starts put it in a ready hole in the layer. Its state is only the lowest that stayed whole.", "SiH3N(CH3)2* on the clean face has a pose 0.61 eV lower in rev-vdW-DF2 that counts as broken, though its Si–H distance is only 2.02 Å, so its energy depends on where a bond is taken to end.", "In rev-vdW-DF2 1 of 5 starts of SiH3N(CH3)2* on the clean face didn't stay as they were. The lowest of those became SiH2N(CH3)2* + H*, 0.61 eV below the given state, which may be short-lived.", "On PET-MAD 19 of 112 starts of SiH3N(CH3)2* on the clean face broke up, so it may split as it lands. Its state is only the lowest that stayed whole."]}, "run_times": ["a search for a fragment's layers with the learned potential PET-MAD (177 atoms): 5,671 s on 16 vCPUs (AMD EPYC).", "anneals by molecular dynamics, and relaxations with a learned potential, and not DFT (150 atoms): 94 s on one shared H100.", "relaxations with a learned potential, and not DFT (150 atoms): 2 s on one shared H100.", "rev-vdW-DF2 relaxation of a slab in our DFT code, 5 runs (150 atoms): 131 to 365 s each on 16 vCPUs (AMD EPYC, Intel Xeon).", "rev-vdW-DF2 single point on a slab in our DFT code, with a search for lower electronic states, 3 runs (150 to 163 atoms): 42 to 434 s each on 16 vCPUs (AMD EPYC, Intel Xeon).", "a search for a fragment's poses with the learned potential PET-MAD (109 atoms): 1,099 s on 16 vCPUs (AMD EPYC).", "a search for a step's saddles with the learned potential PET-MAD, 2 runs (109 to 163 atoms): 5,038 to 5,318 s each on 16 vCPUs (AMD EPYC).", "a search for a fragment's poses among spectators with the learned potential PET-MAD (163 atoms): 1,097 s on 16 vCPUs (AMD EPYC).", "rev-vdW-DF2 search for a saddle and its ends in our DFT code, with the learned potential PET-MAD choosing the steps (163 atoms): 14,406 s on 16 vCPUs (Intel Xeon).", "r²SCAN+rVV10 single point on a slab in our DFT code, with a search for lower electronic states, 2 runs (150 to 163 atoms): 147 to 646 s each on 16 vCPUs (AMD EPYC, Intel Xeon).", "optB88-vdW single point on a slab in our DFT code, with a search for lower electronic states, 2 runs (150 to 163 atoms): 67 to 86 s each on 16 vCPUs (AMD EPYC, Intel Xeon).", "RPBE single point on a slab in our DFT code, with a search for lower electronic states, 2 runs (150 to 163 atoms): 29 to 58 s each on 16 vCPUs (AMD EPYC, Intel Xeon).", "rev-vdW-DF2 force constants of an adsorbate by finite differences in our DFT code, 3 runs (163 atoms): 2,111 to 2,361 s each on 16 vCPUs (Intel Xeon)."]}